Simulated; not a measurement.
{"formula": "K2CoF6", "space_group": "Fm-3m", "property": "magnetocrystalline anisotropy and orbital moments", "method": {"name": "r²SCAN with spin–orbit coupling, by second variation with a local stand-in for r²SCAN's exchange–correlation kernel in the spins' response", "program": "dft", "known_error": "On insulators with first-row d³ or high-spin d⁵ ions in our tests, it missed the measured anisotropy by up to 0.35 meV per magnetic atom."}, "notes": ["These values belong to the calculated collinear order, which may well not be the real one, and another order would have others.", "The finest k-mesh has 2,688 points, with 82 empty bands and a smearing of 0.1 eV.", "By its cubic symmetry the crystal has no anisotropy of second order.", "The remaining notes are on the crystal's structure and ground state.", "In our tests on five chlorides and bromides, the gap in r²SCAN with a U was up to 1.5 eV too narrow. We have tested no fluoride, whose gap may be several eV too narrow.", "r²SCAN+U can choose the wrong magnetic order, or give one to a crystal that really has none.", "With a U, an order of the d orbitals can distort a crystal far more than it really does."], "caution": "Some of these results are doubtful; see the notes after them.", "structure": {"cell": {"a": 8.063}, "sites": [["K", "8c", 0.25, 0.25, 0.25], ["Co", "4a", 0, 0, 0], ["F", "24e", 0.2216, 0, 0]], "relaxed_in": "r²SCAN+U (U = 2.3 eV on Co)", "starting_structure": "a calculated one from the Materials Project"}, "values": {"anisotropy_constant_MJ_per_m3": null}, "ground_state": {"method": "r²SCAN+U", "program": "dft", "energy_above_hull_meV_per_atom": 0, "magnetic_order": "ferromagnetic", "kind_of_order_is_decided_in_this_method": false}, "notes_on_the_results": {"notes": ["The cell in which it was calculated lacks the crystal's cubic symmetry, so the constant below is only that cell's error, and isn't given as a value.", "None of the figures below is given as a value, since r²SCAN loses the gap that the crystal has in its ground state.", "Spin–orbit coupling is added to the collinear state by second variation. In r²SCAN the spin moments within atomic spheres are Co 0.76 μB. This calculation leaves out the U, so its moments and gap differ from the ground state's. The net spin moment gives μ₀M = 0.09 T.", "The easiest direction comes out as [1 1 −1]. Spins along [112] cost 7.95 meV per magnetic atom more, and along [1 −1 0], the hardest, 7.96. The barrier between the first two is K = 9.72 MJ/m³, to within about 9.01 from the k-points and their smearing. The order has less symmetry than the crystal, and these directions are for one of its domains.", "Orbital moments within atomic spheres, in second variation, with the spins along [1 1 −1] and then along [112], and positive where parallel to the atom's spin: Co 0.358 and 0.060; F 0.006 and 0.002 μB.", "The remaining notes are on the crystal's structure and ground state.", "The crystal's relaxation began in space group I4/mmm with 9 atoms in the primitive cell, and ended within 0.03 Å of the higher symmetry of space group Fm-3m.", "The magnetic order is undecided, since the lowest states are too close to rank with confidence.", "The gap depends on the order: in r²SCAN+U and on the same k-points, another state, with opposed spins and no net moment, has a gap that is 0.07 eV wider."]}, "run_times": {"this_property": ["r²SCAN single point with force-theorem magnetic anisotropy (9 atoms, 4×4×4 k-mesh, spin-polarised): 84 s on 4 vCPUs (Intel Xeon).", "r²SCAN single point with force-theorem magnetic anisotropy, 2 runs (9 atoms, 336 k-points, spin-polarised): 28 s and 4.2 min (2,688-point k-mesh for the non-self-consistent bands) on 16 vCPUs.", "pymatgen, Ewald sums of magnetic dipoles: 1 s on 4 vCPUs (AMD EPYC).", "Together these used 80 vCPU-minutes."]}}